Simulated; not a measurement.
{"formula": "Ba3Cr2H12", "space_group": "P-3m1", "property": "band gap", "method": {"name": "HSE06, without phonons or spin–orbit coupling", "program": "dft", "known_error": "In our tests on 44 magnetic insulators of 3d metals, HSE06 missed the measured gap, mostly an edge of absorption, by 0.7 eV on average, and was usually too wide."}, "notes": ["Whether the gap is direct is judged in the zone of the magnetic cell, which is twice as large as the crystal's primitive cell and folds its bands.", "HSE06 can open a false gap in a magnetic chalcogenide, pnictide or intermetallic compound of V, Cr, Fe, Co or Ni that is really a metal, or make a real gap far too wide: in one of our tests three times the measured one.", "Excitations within a partly filled d shell can absorb light far below this gap.", "The remaining notes are on the crystal's structure and ground state.", "r²SCAN can choose the wrong magnetic order, or give one to a crystal that really has none."], "values": {"band_gap_eV": 4.39, "gap_type": "indirect", "least_direct_gap_eV": 4.43}, "structure": {"cell": {"a": 5.447, "c": 9.171}, "sites": [["Ba", "1a", 0, 0, 0], ["Ba", "2d", "1/3", "2/3", 0.3636], ["Cr", "2d", "1/3", "2/3", 0.7588], ["H", "6i", 0.1877, 0.8123, 0.6435], ["H", "6i", 0.4859, 0.5141, 0.8611]], "relaxed_in": "r²SCAN", "starting_structure": "a guess, made by putting other elements into another crystal's structure, and relaxing or resizing it with learned potentials"}, "ground_state": {"method": "r²SCAN", "program": "dft", "energy_above_hull_meV_per_atom": 11, "band_gap_eV": 2.93, "magnetic_order": "antiferromagnetic"}, "run_times": {"this_property": ["HSE06 single point with band energies (34 atoms, 36 k-points, bands at 4 k-points, spin-polarised): 1.8 min on 16 vCPUs (Intel Xeon)."]}}